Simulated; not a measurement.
{"formula": "MgPd2Bi", "space_group": "Fm-3m", "property": "plasma frequency and Fermi velocity", "method": {"name": "r²SCAN", "program": "The DFT code and BoltzTraP2 26.3.1", "known_error": "In our tests on 28 metals, its plasma frequencies missed the measured ones by 13% in the median and were mostly too high, most of all in the magnets Fe and FeSn, at 1.7 and 2.6 times the measured."}, "notes": ["BoltzTraP2 interpolated the bands from 104 irreducible k-points. The sums over the Fermi surface are at 300 K, without spin–orbit coupling. The plasma frequency is Drude's, unscreened. All electrons are taken to have one mean free path λ, which isn't calculated. Correlations that make electrons heavier are left out."], "structure": {"cell": {"a": 6.643}, "sites": [["Mg", "4a", 0, 0, 0], ["Pd", "8c", 0.25, 0.25, 0.25], ["Bi", "4b", 0.5, 0.5, 0.5]], "relaxed_in": "r²SCAN", "starting_structure": "a calculated one from the Alexandria database"}, "values": {"plasma_frequency_eV": 5.16, "rms_fermi_velocity_1e5_m_per_s": 7.45, "resistivity_times_mean_free_path_1e-16_ohm_m2": 14.3}, "ground_state": {"method": "r²SCAN", "program": "dft", "energy_above_hull_meV_per_atom": 57, "magnetic_order": "none"}, "notes_on_the_results": {"notes": ["On their own k-mesh, these sums have 0.34 states per eV and atom at the Fermi level."]}, "run_times": {"this_property": ["r²SCAN single point with band energies, 3 runs (4 atoms, 9×9×9 k-mesh): from 7 s (bands at 45 k-points) to 9 s (bands at 320 k-points) on 4 vCPUs (AMD EPYC), summing to 25 s.", "BoltzTraP2, band interpolation and Boltzmann transport, 2 runs (4 atoms, 2 bands): 6 s (104 irreducible k-points) and 7 s (45 irreducible k-points) on 4 vCPUs (AMD EPYC).", "Together these used 2.5 vCPU-minutes."]}}